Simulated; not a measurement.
{"property": "core-level binding energies and their shifts (XPS)", "molecule": "C2F6", "molecule_name": "hexafluoroethane", "structure_from": "One conformer of a single free molecule, which r²SCAN+rVV10 in our DFT code relaxed from the learned potential OrbMol's. Some such vapours are largely dimers, and some of these compounds may never have been made.", "series": ["Core levels of the fluorocarbons, as free molecules, changing the carbon frame"], "definition": "A binding energy is the energy that takes one electron out of that atom's core shell, with the other electrons relaxed and the nuclei held, as in the main line of an X-ray photoelectron spectrum (XPS). It counts from the vacuum level. A shift is this line less the other, so that a positive one is a higher binding energy. Its initial-state part is the change in the depth of the shell's Kohn–Sham level without a hole, and its final-state part is the rest, which is negative where the hole is better screened. Satellites, multiplets and vibrations are left out.", "method": "Plane-wave PAW DFT in VASP 6.6.1, in r²SCAN, HSE06, RPBE and PBEsol, all on that one structure, with a cutoff of 450 eV, real-space projectors, Gaussian smearing of 0.05 eV and a cube 14 Å wide, with the Coulomb kernel cut off. The PAW files are F and C. Each energy is the difference of two self-consistent total energies, with and without the hole (ΔSCF). The hole is spherical and has no spin, and the rest of the core is frozen. The runs have no spin. The electron leaves the molecule. With a hole the bands' fillings are held, with few or no empty bands, so VASP's warnings of too few bands and of their order are expected. The energy is minimised until a step gains under 3 meV, or for at most 40 steps (twice, if those still gain over 30), in PBEsol from the ground state's orbitals, and then in each other functional from the last one's. That aims at the state which grows out of the ground state, though where the hole pulls an empty level down, electrons can drift into it. Charges are Bader's, from critic2, and count the hole's own. They're only a rough guide to a shift, since a hole makes its atom's basin swell, and the border between two atoms of one element moves easily.", "scale": "The calculation gives only differences, so each functional is made to match one measured line of each element, which no shift depends on: F 1s at 694.31 eV in HF gas (as given by Beach, 1985); C 1s at 290.84 eV in CH4 gas (as given by Wang and Chong, 2025).", "known_errors": "Our lab check was on free molecules. r²SCAN missed 90 measured shifts between two gases or two atoms of one by 0.14 eV on average, or 7% of their mean size (HSE06 by 0.16 eV, RPBE by 0.21 eV and PBEsol by 0.17 eV), and by 0.8 at most, and had the right sign in 86 of the 86 of 0.2 eV or more. That met our own marks. On the molecules by which we chose the PAW files, r²SCAN's shifts differed on average from those of all-electron PySCF, whose whole core relaxes, by 0.03 eV for F (3%; 8 molecules; 0.01 eV in the final-state part alone) and 0.05 eV for C (1%; 10 molecules; 0.03 eV in the final-state part alone). A line also depends on its structure: bonds 0.02 Å shorter moved one molecule's Hf 4f by 0.22 eV.", "second_code": "PySCF repeated the shifts on the same structures, also with a spherical hole that has no spin, but always in the line's own shell, and with the whole core relaxed. Its r²SCAN has all electrons, scalar relativity (X2C), and Dyall's triple-zeta basis, with its core functions on the hole's atom. That missed 84 of our check's measured shifts by 0.14 eV on average, or 7%, where VASP's r²SCAN missed them by 0.13. Its CCSD(T) correlates the valence of a Hartree–Fock state, in which our own script holds the hole as a fixed potential. It has no relativity, and def2-TZVP, which is uncontracted on the hole's atom. That missed 59 of our check's measured shifts by 0.07 eV on average, or 3%, where VASP's r²SCAN missed them by 0.10.", "lines": [{"line": "F 1s", "atom": "F1", "which_is": "F bonded to C", "atoms_like_it_with_itself": 6, "bond_lengths_ang": {"C": [1.33]}, "binding_energy_eV": {"r²SCAN": 695.13, "HSE06": 695.15, "RPBE": 694.88, "PBEsol": 695.07}, "shifts": [{"from": "free HF's F bonded to H", "eV": {"r²SCAN": 0.82, "HSE06": 0.84, "RPBE": 0.57, "PBEsol": 0.76}, "initial-state_part_in_r²SCAN_eV": 2.05, "final-state_part_in_r²SCAN_eV": -1.23}], "that_shift_in_PySCF": {"eV": {"r²SCAN": 0.8, "CCSD(T)": 0.98}}, "in_r²SCAN": {"bader_charge_without_and_with_the_hole_e": [-0.65, 0.09]}}, {"line": "C 1s", "atom": "C2", "which_is": "C bonded to 3 F and C", "atoms_like_it_with_itself": 2, "bond_lengths_ang": {"F": [1.33, 1.33, 1.33], "C": [1.55]}, "binding_energy_eV": {"HSE06": 299.91, "RPBE": 299.22, "PBEsol": 299.43}, "shifts": [{"from": "free CH4's C bonded to 4 H", "eV": {"HSE06": 9.07, "RPBE": 8.38, "PBEsol": 8.59}, "initial-state_part_in_r²SCAN_eV": 8.67, "final-state_part_in_r²SCAN_eV": 0.16}], "that_shift_in_PySCF": {"eV": {"r²SCAN": 8.68, "CCSD(T)": 8.99}}, "in_r²SCAN": {"bader_charge_without_and_with_the_hole_e": [1.96, 0.96]}}], "agreement_of_the_functionals": {"shifts_whose_sign_they_agree_on": 2, "shifts_whose_sign_they_disagree_on": 0, "their_mean_span": "0.48 eV, or 10% of the shifts' mean size"}, "structure": {"about": "In Å. The atoms with lines are numbered.", "atoms": ["F1 0.00 0.00 0.00", "C2 -0.39 0.56 1.14", "F -2.16 -0.98 1.39", "C -1.91 0.33 1.35", "F -2.30 0.89 2.49", "F -2.59 0.88 0.34", "F 0.29 0.02 2.15", "F -0.14 1.87 1.10"]}, "run_times": ["a molecule's ground state and core hole in PySCF, in r²SCAN, 2 runs (8 atoms): 80 to 85 s each on 16 vCPUs (Intel Xeon).", "a molecule's ground state and core hole in PySCF, in CCSD(T), 2 runs (8 atoms): 2,921 to 3,550 s each on 16 vCPUs (Intel Xeon)."]}